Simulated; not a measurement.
{"formula": "CsRbK2Sb2O5", "space_group": "Cm", "property": "refractive index and optical absorption", "method": {"name": "r²SCAN by independent particles, moved to HSE06's gap, without excitons, local fields, phonons or spin–orbit coupling", "program": "dft", "known_error": "In our tests on 54 crystals with direct gaps over 1.2 eV, it missed the refractive index measured below the gap by 3% on average, while Abbe numbers were about a quarter too high, and absorption near the edge was often only half the measured."}, "notes": ["If p, d or f levels of Sb form a band edge, spin–orbit coupling mixes them, which can brighten a weak or forbidden transition, though not one that parity forbids, and can shrink the spread between polarisations.", "The onsets share the error of HSE06's gap. In our tests on 31 oxides and halides of Zn, Cd, Ga, In, Ge, Sn or Sb, HSE06's gap was nearly always narrower than the measured one, by 0.55 eV on average.", "The remaining notes are on the crystal's structure and ground state.", "The gap in r²SCAN is typically 20 to 30% too narrow, by our tests."], "values": {"refractive_index_at_long_wavelengths": 1.77, "electronic_permittivity": 3.14, "refractive_index_at_589_nm": 1.82, "refractive_index_at_589_nm_by_polarisation": {"at 16° from a": 1.77, "along b": 1.85, "at 25° from c": 1.86}, "birefringence_at_long_wavelengths": 0.069, "birefringence_at_589_nm": 0.088, "abbe_number": 20, "onset_of_direct_absorption_at_1_per_μm_eV": 4.0, "onset_above_band_gap_eV": 0.05, "onset_of_direct_absorption_at_10_per_μm_eV": 4.23, "direct_absorption_at_589_nm_per_μm": 0, "efficiency_of_an_ideal_solar_cell_0.5_μm_thick_by_direct_absorption_percent": 0.0}, "structure": {"cell": {"a": 10.017, "b": 6.67, "c": 7.893, "beta": 98.84}, "sites": [["Cs", "2a", 0, 0, 0], ["Rb", "2a", 0.3378, 0, 0.3504], ["K", "2a", 0.0037, 0, 0.4993], ["K", "2a", 0.6623, 0, 0.6272], ["Sb", "2a", 0.3452, 0, 0.7999], ["Sb", "2a", 0.6401, 0, 0.1711], ["O", "2a", 0.4511, 0, 0.0377], ["O", "4b", 0.1146, 0.2816, 0.3197], ["O", "4b", 0.4254, 0.2197, 0.6966]], "relaxed_in": "r²SCAN", "starting_structure": "a calculated one from the Open Quantum Materials Database"}, "ground_state": {"method": "r²SCAN", "program": "dft", "energy_above_hull_meV_per_atom": 21, "magnetic_order": "none"}, "notes_on_the_results": {"notes": ["Every transition is moved up by 0.71 eV, which makes the least direct gap 3.97 eV, as in HSE06. That is also its band gap, to within 0.02 eV.", "The transition across r²SCAN's least direct gap, at Γ, is weak: its Kane energy 2|p|²/m is 0.66 eV, as a mean over polarisations. The first transition at that point whose mean Kane energy is 1 eV or more lies 1.79 eV higher.", "Some polarisation reaches 1 per μm at 3.97 eV, and at 4.21 eV all of them do, a spread of 0.24 eV. The first polarisation lies nearly perpendicular to the ab plane and the last at 15° from a, 83° apart.", "Up to 11 eV, the mean ε₂, smoothed by 0.1 eV, has 5 peaks, of which the lowest in energy and the most prominent are 2.9 at 4.4 eV, 2.2 at 5.3 eV, 2.7 at 7.6 eV and 3.4 at 8.5 eV."]}, "run_times": {"this_property": ["HSE06 single point with band energies (11 atoms, 18 k-points, bands at 5 k-points): 10 s on 16 vCPUs (Intel Xeon).", "r²SCAN single point with independent-particle optics (11 atoms, 72 k-points, 36-point k-mesh for the optics, 97 bands, k·p interpolation between the k-points): 65 s on 4 vCPUs (Intel Xeon).", "r²SCAN single point with independent-particle optics (11 atoms, 72 k-points, 1 k-point for the optics, 22 empty bands): 34 s on 4 vCPUs (Intel Xeon).", "Together these used 9.3 vCPU-minutes."]}}